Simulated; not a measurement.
{"formula": "Y3Mg3Pt2Al", "space_group": "P-62m", "property": "optical response and colour of a metal", "method": {"name": "r²SCAN", "program": "dft", "known_error": "In our tests on 21 metals, its reflectance near 633 nm missed the measured one by 4 percentage points in the median, but by 19 to 28 in copper, TiN and AuAl₂, and in an earlier test by 38 in VN."}, "notes": ["The spectrum is that of independent particles, without local fields or spin–orbit coupling. The free electrons' damping isn't calculated, but taken as 0.1 eV. The transitions between bands are smeared by 0.1 eV, and their lifetimes, which would smooth peaks and dips, are left out.", "A reflectance is a flat surface's at normal incidence, and the colour is that of its mirror reflection in daylight. They and ε are means over polarisations. The film is free-standing and has that mean ε, and the sunlight is AM1.5G. The sphere is far smaller than the wavelength, and a value for a range is a mean over photon energy. The dip is the lowest clear local minimum from 390 to 750 nm, and its place is only rough.", "The lowest plasmon is taken as the first energy at which ε₁ rises through zero with an ε₂ under 2, or under 5 if that zero is sharp. The strongest peak of energy loss can lie far higher. Over 8 eV ε₁ often grazes zero, so the plasmon can be many eV wide, and another zero could have counted. Its energy hasn't been tested against measurement."], "values": {"unscreened_plasma_energy_of_free_electrons_eV": 3.84, "least_unscreened_plasma_energy_over_polarisations_eV": 2.66, "polarisation_of_plasmon_and_onset": "along c", "lowest_plasmon_eV": 12.74, "interband_onset_eV": null, "reflectance_percent": {"450 nm": 56, "550 nm": 62, "633 nm": 61, "650 nm": 61}, "permittivity_at_633_nm": {"ε1": -7.0, "ε2": 18}, "dip_in_reflectance": {"wavelength_nm": 410, "reflectance_percent": 48}, "interband_ε2": {"0.5 eV": 88, "0.75 eV": 43, "1 eV": 31, "1.25 eV": 25, "1.5 eV": 26, "2 eV": 17, "3 eV": 8.9, "5 eV": 6.3}, "plasmonic_quality_−ε1/ε2_at_633_nm": 0.39, "colour_CIELAB": {"L*": 82, "a*": -2, "b*": 4, "C*": 5}, "sunlight_absorbed_by_an_opaque_piece_percent": 36, "daylight_through_a_10_nm_film_percent": 26, "width_of_hyperbolic_range_eV": 0.0, "absorption_of_a_small_sphere_in_water_um2_per_um3": {"400 to 700 nm": 21, "700 to 1350 nm": 5.2}, "mean_interband_ε2_from_800_to_2500_nm": 37}, "structure": {"cell": {"a": 7.468, "c": 4.095}, "sites": [["Y", "3f", 0.421, 0, 0], ["Mg", "3g", 0.7475, 0, 0.5], ["Pt", "2d", "1/3", "2/3", 0.5], ["Al", "1a", 0, 0, 0]], "relaxed_in": "r²SCAN", "starting_structure": "a calculated one from the Open Quantum Materials Database"}, "ground_state": {"method": "r²SCAN", "program": "dft", "energy_above_hull_meV_per_atom": 68, "magnetic_order": "none"}, "notes_on_the_results": {"notes": ["The free electrons' plasma energy is 3.84 eV (2.7 across c and 5.5 along c). The plasmon is given for light polarised along c, where the crystal conducts best. That polarisation's ε₁ first rises through zero at 3.23 eV, but with an ε₂ of 10 that is too damped to count as a plasmon. The lowest zero that is sharp, or has little loss, is the plasmon at 12.74 eV.", "For light polarised along c, the ε₂ of the transitions between bands is already over 1 at 0.3 eV, the lowest energy that is looked at, so no onset is given. A clear window, in which it stays under 1 just above the plasmon, is looked for only where the plasmon lies under 5 eV.", "At 633 nm, depending on the polarisation, it reflects 62% across c and 58% along c, a contrast of 4 points.", "The absorption of a small sphere of it in water has no strong, clear peak between 0.5 and 5 eV, but rises to 80 μm² per μm³ by 5 eV. The sphere's plasmon needs ε₁ near −3.5 and a small ε₂.", "From 4.63 eV to 4.82 eV, ε₁ is negative for one polarisation and positive for another. But to count as hyperbolic it has to be larger in size than ε₂ in both, and no such range is 0.05 eV wide. Within that stretch it comes nearest at 4.72 eV, where ε is −1.7 + 5.9i across c and 0.19 + 6.5i along c."]}, "run_times": {"this_property": ["r²SCAN single point with independent-particle optics (9 atoms, 396 k-points, 135 bands, k·p interpolation between the k-points): 89 s on 4 vCPUs (AMD EPYC)."]}}